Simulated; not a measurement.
{"capacitor": "A film of polar (Pca2₁) Hf₀.₅Zr₀.₅O₂ (001), 8 cation planes thick, at the polar bulk's lattice, on Ti-ended TiN(111) and under Mo-ended MoN(0001)", "model": "It's a periodic stack at 0 K, which starts as one domain with abrupt, coherent interfaces, though the search may move their outermost anions. The two electrodes' slabs touch across the cell's boundary, which shorts the capacitor. The cell's area is 79.2 Å², each plane has 6 of the film's cations, and the electrodes are strained onto it. The alloy is one ordered arrangement, with the same composition in every layer, so its gap can differ from a random alloy's. Unless a change is named, the film starts stoichiometric, with each face ending in half of a plane of O, one for each outermost cation. Polarisation is counted from the cubic fluorite's, with every O kept between its two planes of cations.", "method": "Plane-wave PAW DFT in VASP 6.6.1 at 520 eV, with 2 irreducible k-points, Gaussian smearing of 0.15 eV and no spin. For each face the learned potential PET-MAD proposed structures, from a basin-hopping search of the registry and the outermost atoms' places, at one orientation of the electrode. Where it found several low ones, they were ranked by three DFT steps each, in a film of 6 cation planes whose middle was held as in the bulk. PET-MAD alone chose the two electrodes' registry on each other. The whole stack's atoms and its third cell vector were then relaxed in r²SCAN+rVV10, with PET-MAD proposing the steps. Every other method is a single point on that structure. A barrier is the distance from the Fermi level to the film's band edge, extrapolated to its outermost cations along the straight line of the electrostatic potential at its middle's atoms, whose slope is the field. In a polar (001) fluorite that line is fitted with a tail from each face, which falls to 31% a plane, so its field is the one that the middle would have without the faces' distortions. r²SCAN+rVV10's edges are those of a crystal that repeats the film's middle, on a Γ-centred mesh and without spin–orbit coupling. Each other method's edges are those, moved by its difference from r²SCAN+rVV10 in the bulk. r²SCAN+rVV10, PBEsol, LDA and RPBE, whose gaps are too small, are each self-consistent in the whole stack, as is TASK, whose gap is wider. The values with HSE06's edges keep r²SCAN+rVV10's potential and Fermi level in the stack. The polarisation is the Berry phase of the crystal that repeats the middle, and the displacement field adds the electrons' response to the film's field, by PBEsol's optical permittivity. A layer's offset is null where it lacks a fifth or more of the bulk's anions. A contact is a pair within 1.2 times the sum of its covalent radii, and isn't a bond where anions lie between two metals.", "known_errors": "These ideal interfaces miss our marks against measured ones, which are rough, oxidised and full of defects. Our 52 barriers with HSE06's edges are a mean of 0.6 eV (28%) off, counting three that we couldn't calculate as wholly wrong, and their changes between electrodes 0.47 eV (94%), with 71% of signs right. In GaN the Fermi level always came out too near the valence band, by up to 1.2 eV. In our own tests, HSE06 in the whole stack differed from its edges alone by a mean of 0.15 eV, and by up to 0.7 (25%). An electrode twice as thick moved two stacks' barriers by up to 0.07 eV (3%), and Quantum ESPRESSO matched VASP's PBEsol barriers to a mean of 0.01 eV (under 1%). The barriers' changes on switching also miss our mark. Eight are a mean of 0.7 eV (130%) from measured ones, which is worse than guessing no change. SrRuO₃'s screening length on BaTiO₃ is 2.1 and 3.4 times two measured ones. An electrode twice as thick moved two stacks' changes by 0.05 eV (14 and 10%). The four built-in voltages that we checked against measurements were a mean of 1.3 V (about 190%) off, and two had the wrong sign. These energies have no measured values to be checked against. Faces of nearly the same energy can have very different barriers, and the search can miss a lower one. Between HfO₂, Hf₀.₅Zr₀.₅O₂ and ZrO₂ on one electrode, beyond the usual shift between those films, 30% of the barriers differed by over 0.25 eV (14% of their mean), and the worst by 2.5 eV, which can reverse the change on switching. So such a difference may come from the face that was found, and not from the film or electrode.", "numerical_checks": {"polarised_upwards": "The relaxation took 12 DFT points, and left a largest force of 0.020 eV/Å. With the faces' tails fitted, r²SCAN+rVV10's voltage across the film, as the top's barrier less the bottom's, is 0.89 V, where a plain line gives 0.67. A single point with spin, repeated with a tighter tolerance as it hadn't settled, ended with moments of up to 0.29 µB, on Ti, and an energy 0.055 eV a cell lower. A finer k-mesh moves PBEsol's barriers by up to 0.004 eV (0.1% of its gap), and the voltage across the film from 0.840 to 0.843 V (by 0%). Spin moves r²SCAN+rVV10's barriers by up to 0.015 eV (0.3% of its gap), and the voltage across the film from 0.887 to 0.904 V (by 2%).", "polarised_downwards": "The relaxation took 28 DFT points, and left a largest force of 0.024 eV/Å. With the faces' tails fitted, r²SCAN+rVV10's voltage across the film, as the top's barrier less the bottom's, is 0.94 V, where a plain line gives 0.83. A single point with spin ended with moments of up to 0.27 µB, on Ti, and an energy 0.048 eV a cell lower. A finer k-mesh moves PBEsol's barriers by up to 0.003 eV (0.1% of its gap), and the voltage across the film from 0.811 to 0.818 V (by 1%). Spin moves r²SCAN+rVV10's barriers by up to 0.008 eV (0.2% of its gap), and the voltage across the film from 0.943 to 0.952 V (by 1%)."}, "doubts": ["Some of these results are doubtful; see the notes after them."], "the_film's_bulk": {"lattice": "stress-free", "atoms_in_its_cell": 12, "that_cell's_r²SCAN+rVV10_edges_A": [5.245, 5.035, 5.057], "angles_deg": [90.0, 90.0, 90.0], "gaps_eV": {"r²SCAN+rVV10": 4.59, "PBEsol": 4.03, "LDA": 3.97, "RPBE": 4.14, "TASK": 5.33, "HSE06": 5.75}, "the_polar_phase's_r²SCAN+rVV10_polarisation_across_the_film_uC_per_cm2": 54.7, "its_PBEsol_optical_permittivity": 5.22}, "the_bottom_electrode": {"crystal": "rock-salt TiN", "face": "Ti-ended TiN(111)", "r²SCAN+rVV10_bulk_a_b_c_A": [4.222, 4.222, 4.222], "principal_strains_to_fit_the_film_percent": [1.4, 1.2], "atomic_planes": 7, "atoms_in_its_first_plane": {"Ti": 10}}, "the_top_electrode": {"crystal": "NiAs-type MoN", "face": "Mo-ended MoN(0001)", "r²SCAN+rVV10_bulk_a_b_c_A": [2.852, 2.852, 5.681], "principal_strains_to_fit_the_film_percent": [6.2, 5.9], "atomic_planes": 9, "atoms_in_its_first_plane": {"Mo": 10}}, "on_switching": {"about": "Each polarity has its own lowest interfaces, so these include any change in their bonding or registry, which a real electrode may not follow. The effective screening length is ε₀ times the barrier's change over the displacement field's, and is negative where that bonding outweighs the imperfect screening.", "the_bottom_electrode": {"electron_barrier_with_the_polarisation_pointing_away_less_towards_it_eV": {"r²SCAN+rVV10": 0.62, "PBEsol": 0.52, "LDA": 0.51, "RPBE": 0.56, "TASK": 0.74, "the_methods_agree_in_sign": "yes", "PBEsol_on_a_finer_k-mesh": 0.52, "r²SCAN+rVV10_with_spin": 0.61}, "r²SCAN+rVV10_effective_screening_length_A": 0.052}, "the_top_electrode": {"electron_barrier_with_the_polarisation_pointing_away_less_towards_it_eV": {"r²SCAN+rVV10": -0.57, "PBEsol": -0.54, "LDA": -0.53, "RPBE": -0.55, "TASK": -0.62, "the_methods_agree_in_sign": "yes", "PBEsol_on_a_finer_k-mesh": -0.54, "r²SCAN+rVV10_with_spin": -0.56}, "r²SCAN+rVV10_effective_screening_length_A": -0.047}, "built-in_voltage_as_the_top's_electron_barrier_less_the_bottom's_interpolated_to_no_displacement_field_V": {"r²SCAN+rVV10": 0.92, "PBEsol": 0.82, "LDA": 0.79, "RPBE": 0.85, "TASK": 1.05, "the_methods_agree_in_sign": "yes"}, "mean_of_the_two_electron_barriers_upwards_less_downwards_eV": {"r²SCAN+rVV10": 0.59, "PBEsol": 0.53, "LDA": 0.52, "RPBE": 0.55, "TASK": 0.68, "the_methods_agree_in_sign": "yes"}, "energy_polarised_upwards_less_downwards_J_per_m2": {"r²SCAN+rVV10": -0.7, "PBEsol": -0.62, "LDA": -0.49, "RPBE": -0.87, "the_methods_agree_in_sign": "yes", "PBEsol_on_a_finer_k-mesh": -0.63, "r²SCAN+rVV10_with_spin": -0.7}, "r²SCAN+rVV10_voltage_on_the_top_electrode_that_would_make_both_equally_stable_to_first_order_V": 0.66}, "polarised_upwards": {"outcome": "It stays polar, with 114% of the bulk's polarisation across its middle.", "between_the_outermost_cation_planes_A": 17.59, "barriers_at_the_bottom_and_top_eV": {"HSE06's edges on r²SCAN+rVV10's line-up": {"for_electrons": [1.49, 2.37], "for_holes": [4.3, 3.41]}, "r²SCAN+rVV10": {"for_electrons": [1.06, 1.95], "for_holes": [3.56, 2.68]}, "PBEsol": {"for_electrons": [0.87, 1.71], "for_holes": [3.19, 2.35]}, "LDA": {"for_electrons": [0.84, 1.65], "for_holes": [3.17, 2.36]}, "RPBE": {"for_electrons": [0.93, 1.78], "for_holes": [3.24, 2.4]}, "TASK": {"for_electrons": [1.33, 2.3], "for_holes": [4.03, 3.06]}, "PBEsol_on_a_finer_k-mesh": {"for_electrons": [0.87, 1.71], "for_holes": [3.19, 2.35]}, "r²SCAN+rVV10_with_spin": {"for_electrons": [1.05, 1.95], "for_holes": [3.58, 2.67]}}, "upward_field_in_the_film_MV_per_cm": {"r²SCAN+rVV10": 5.0, "PBEsol": 4.8, "LDA": 4.6, "RPBE": 4.8, "TASK": 5.6}, "r²SCAN+rVV10_in_the_middle": {"upward_polarisation_of_its_structure_at_no_field_uC_per_cm2": 62.4, "upward_displacement_field_uC_per_cm2": 64.8, "strain_across_the_film_percent": -0.4}, "r²SCAN+rVV10_cation_planes_from_the_bottom": {"height_A": [0.0, 2.49, 5.02, 7.54, 10.07, 12.58, 15.09, 17.59], "cations'_offset_above_their_layer's_anions_A": [null, 0.31, 0.32, 0.33, 0.33, 0.33, 0.33, null], "that_offset_in_the_bulk_A": [0.29, 0.29, 0.29, 0.29, 0.29, 0.29, 0.29, 0.29], "states_at_the_Fermi_level_per_eV_and_cation": [0.18, 0.0078, 0.00079, 6.4e-05, 4e-05, 0.00046, 0.0056, 0.13], "cations'_mean_Bader_charge_e": [2.24, 2.66, 2.67, 2.67, 2.67, 2.67, 2.66, 2.25]}, "r²SCAN+rVV10_interfaces": {"bottom": {"outermost_cations_to_the_electrode's_first_plane_A": 2.8, "that_plane's_buckling_A": 0.15, "outermost_non-metals'_heights_beyond_those_cations_A": {"O": [1.42, 1.47, 1.53, 1.55, 1.69, 1.7]}, "contacts_from_the_film_to_the_electrode": [{"pair": "O–Ti", "per_nm2": 22.7, "shortest_and_mean_A": [2.07, 2.15]}, {"pair": "Zr–Ti", "per_nm2": 13.9, "shortest_and_mean_A": [2.94, 3.49]}, {"pair": "Hf–Ti", "per_nm2": 12.6, "shortest_and_mean_A": [2.95, 3.42]}], "Bader_charge_of_the_electrode's_nearer_half_e_per_nm2": 6.16, "outermost_non-metals'_mean_Bader_charges_e": {"O": -1.4}, "search": "PET-MAD relaxed 192 structures, and DFT tried 4. In J/m² over the chosen one they had 0.05, 0.00, 0.08, 0.08 in r²SCAN+rVV10, roughly, and -0.01, 0.00, 0.02, 0.09 on PET-MAD."}, "top": {"outermost_cations_to_the_electrode's_first_plane_A": 2.51, "that_plane's_buckling_A": 0.22, "outermost_non-metals'_heights_beyond_those_cations_A": {"O": [0.27, 0.27, 0.45, 0.46, 0.82, 0.87]}, "contacts_from_the_film_to_the_electrode": [{"pair": "O–Mo", "per_nm2": 10.1, "shortest_and_mean_A": [2.07, 2.17]}, {"pair": "Hf–Mo", "per_nm2": 13.9, "shortest_and_mean_A": [2.78, 3.24]}, {"pair": "Zr–Mo", "per_nm2": 13.9, "shortest_and_mean_A": [2.81, 3.25]}], "Bader_charge_of_the_electrode's_nearer_half_e_per_nm2": 0.05, "outermost_non-metals'_mean_Bader_charges_e": {"O": -1.26}, "search": "PET-MAD relaxed 192 structures, and DFT tried 4. In J/m² over the chosen one they had 0.00, 0.37, 0.01, 0.12 in r²SCAN+rVV10, roughly, and 0.00, 0.04, 0.07, 0.08 on PET-MAD."}}, "r²SCAN+rVV10_structure": {"formula": "O96Hf24Zr24Mo50N70Ti40", "cell_A": [[5.245, 0.0, 0.0], [0.005, 15.105, 0.0], [-0.702, -7.538, 43.189]], "only_these_atoms_are_printed": "those from 0.7 Å inside the outermost cations' planes to 3.7 Å outside", "atoms_x_y_z_A": "Ti 3.39 11.98 -2.88; Ti 0.79 10.46 -2.86; Ti 0.72 13.51 -2.85; Ti 0.75 4.47 -2.81; Ti 3.40 2.87 -2.80; Ti 3.24 15.00 -2.79; Ti 0.65 1.41 -2.78; Ti 3.30 8.98 -2.77; Ti 3.36 5.93 -2.75; Ti 0.75 7.44 -2.73; O 1.69 12.02 -1.70; O 4.31 10.54 -1.69; O 4.20 1.28 -1.55; O 1.43 14.94 -1.53; O 4.11 13.53 -1.47; O 1.43 9.04 -1.42; Hf 5.09 14.98 -0.06; Zr 2.51 7.52 -0.03; Zr 2.55 2.42 -0.02; Hf 5.17 4.93 -0.01; Hf 5.19 9.89 0.04; Zr 2.57 12.54 0.08; O 3.45 5.87 0.62; O 0.80 1.48 0.68; Hf 0.31 2.53 17.52; Zr 2.92 4.80 17.54; Hf 0.15 12.52 17.57; Zr 2.75 9.94 17.59; Hf 0.27 7.63 17.64; Zr 2.90 14.81 17.67; O 2.05 11.84 17.86; O 4.66 10.66 17.86; O 1.68 6.26 18.04; O 4.30 1.10 18.05; O 1.72 1.30 18.41; O 4.31 6.09 18.46; Mo 4.56 10.52 19.98; Mo 1.87 11.96 19.98; Mo 4.48 4.54 20.04; Mo 1.74 2.83 20.05; Mo 4.39 1.32 20.10; Mo 1.65 6.00 20.11; Mo 4.41 7.48 20.18; Mo 4.49 13.57 20.18; Mo 1.65 15.01 20.18; Mo 1.76 8.93 20.19; N 3.57 2.94 21.26; N 3.57 11.94 21.29"}}, "polarised_downwards": {"outcome": "It stays polar, with 81% of the bulk's polarisation across its middle, though at a face it became distorted.", "between_the_outermost_cation_planes_A": 17.48, "barriers_at_the_bottom_and_top_eV": {"HSE06's edges on r²SCAN+rVV10's line-up": {"for_electrons": [0.86, 1.81], "for_holes": [4.86, 3.92]}, "r²SCAN+rVV10": {"for_electrons": [0.44, 1.38], "for_holes": [4.13, 3.19]}, "PBEsol": {"for_electrons": [0.35, 1.16], "for_holes": [3.65, 2.84]}, "LDA": {"for_electrons": [0.33, 1.12], "for_holes": [3.62, 2.83]}, "RPBE": {"for_electrons": [0.37, 1.23], "for_holes": [3.74, 2.89]}, "TASK": {"for_electrons": [0.58, 1.68], "for_holes": [4.72, 3.62]}, "PBEsol_on_a_finer_k-mesh": {"for_electrons": [0.35, 1.17], "for_holes": [3.65, 2.83]}, "r²SCAN+rVV10_with_spin": {"for_electrons": [0.44, 1.39], "for_holes": [4.13, 3.18]}}, "upward_field_in_the_film_MV_per_cm": {"r²SCAN+rVV10": 5.4, "PBEsol": 4.6, "LDA": 4.5, "RPBE": 4.9, "TASK": 6.3}, "r²SCAN+rVV10_in_the_middle": {"upward_polarisation_of_its_structure_at_no_field_uC_per_cm2": -44.1, "upward_displacement_field_uC_per_cm2": -41.6, "strain_across_the_film_percent": 0.4}, "r²SCAN+rVV10_cation_planes_from_the_bottom": {"height_A": [0.0, 2.31, 4.82, 7.37, 9.9, 12.44, 14.99, 17.48], "cations'_offset_above_their_layer's_anions_A": [null, -0.16, -0.24, -0.24, -0.24, -0.24, -0.21, null], "that_offset_in_the_bulk_A": [-0.29, -0.29, -0.29, -0.29, -0.29, -0.29, -0.29, -0.29], "states_at_the_Fermi_level_per_eV_and_cation": [0.31, 0.047, 0.0091, 0.00057, 0.00011, 0.00053, 0.0082, 0.13], "nearest_phase_of_each_pair_of_neighbouring_layers": ["distorted", "polar downwards", "polar downwards", "polar downwards", "polar downwards", "polar downwards", "polar downwards"], "cations'_mean_Bader_charge_e": [1.98, 2.54, 2.64, 2.67, 2.67, 2.67, 2.67, 2.35]}, "r²SCAN+rVV10_interfaces": {"bottom": {"outermost_cations_to_the_electrode's_first_plane_A": 2.64, "that_plane's_buckling_A": 0.18, "outermost_non-metals'_heights_beyond_those_cations_A": {"O": [1.26, 1.27, 1.29, 1.3, 1.46, 1.56]}, "contacts_from_the_film_to_the_electrode": [{"pair": "O–Ti", "per_nm2": 22.7, "shortest_and_mean_A": [2.08, 2.18]}, {"pair": "Hf–Ti", "per_nm2": 12.6, "shortest_and_mean_A": [2.87, 3.28]}, {"pair": "Zr–Ti", "per_nm2": 13.9, "shortest_and_mean_A": [2.89, 3.38]}], "the_film_is_reconstructed_here": "Its atoms under the outermost cations lie up to 0.9 Å from the bulk's sites.", "Bader_charge_of_the_electrode's_nearer_half_e_per_nm2": 5.86, "outermost_non-metals'_mean_Bader_charges_e": {"O": -1.42}, "search": "PET-MAD relaxed 192 structures, and DFT tried 4. In J/m² over the chosen one they had 0.00, 0.08, 0.08, 0.11 in r²SCAN+rVV10, roughly, and 0.00, 0.01, 0.04, 0.08 on PET-MAD."}, "top": {"outermost_cations_to_the_electrode's_first_plane_A": 2.66, "that_plane's_buckling_A": 0.25, "outermost_non-metals'_heights_beyond_those_cations_A": {"O": [1.27, 1.31, 1.35, 1.49, 1.65, 1.69]}, "contacts_from_the_film_to_the_electrode": [{"pair": "O–Mo", "per_nm2": 22.7, "shortest_and_mean_A": [2.12, 2.22]}, {"pair": "Zr–Mo", "per_nm2": 12.6, "shortest_and_mean_A": [2.84, 3.2]}, {"pair": "Hf–Mo", "per_nm2": 12.6, "shortest_and_mean_A": [2.87, 3.42]}], "Bader_charge_of_the_electrode's_nearer_half_e_per_nm2": 3.35, "outermost_non-metals'_mean_Bader_charges_e": {"O": -1.25}, "search": "PET-MAD relaxed 192 structures, and DFT tried 4. In J/m² over the chosen one they had 0.35, 0.04, 0.00, 0.09 in r²SCAN+rVV10, roughly, and -0.11, -0.02, 0.00, 0.07 on PET-MAD."}}, "r²SCAN+rVV10_structure": {"formula": "O96Hf24Zr24Ti40N70Mo50", "cell_A": [[5.245, 0.0, 0.0], [0.005, 15.105, 0.0], [-1.862, 5.412, 43.025]], "only_these_atoms_are_printed": "those from 0.7 Å inside the outermost cations' planes to 3.7 Å outside", "atoms_x_y_z_A": "N 2.92 7.48 -3.70; Ti 3.80 15.07 -2.74; Ti 1.13 1.47 -2.71; Ti 1.15 13.55 -2.67; Ti 3.71 2.98 -2.67; Ti 1.17 7.51 -2.66; Ti 3.81 5.93 -2.64; Ti 1.08 4.51 -2.60; Ti 3.65 12.03 -2.59; Ti 3.76 8.97 -2.58; Ti 1.12 10.52 -2.55; O 2.03 15.07 -1.56; O 4.62 1.47 -1.46; O 4.50 13.73 -1.30; O 1.93 3.05 -1.29; O 1.94 12.04 -1.27; O 4.58 4.31 -1.26; Zr 2.79 4.94 -0.13; Hf 0.22 12.38 -0.03; Zr 2.77 10.03 -0.02; Hf 0.25 2.69 -0.02; Hf 0.14 7.66 0.02; Zr 3.11 14.96 0.18; Hf 0.23 10.09 17.38; Hf 0.17 15.10 17.47; Hf 0.12 5.03 17.48; Zr 2.72 2.38 17.48; Zr 2.82 7.43 17.49; Zr 2.82 12.68 17.57; O 1.85 5.51 18.75; O 1.74 11.21 18.80; O 4.54 6.74 18.83; O 4.45 12.71 18.97; O 4.64 3.99 19.13; O 4.54 9.87 19.17; Mo 1.19 12.98 20.01; Mo 3.58 14.56 20.02; Mo 1.13 0.82 20.04; Mo 1.24 7.02 20.12; Mo 1.36 3.74 20.13; Mo 3.65 2.23 20.17; Mo 3.48 5.46 20.20; Mo 3.55 8.20 20.21; Mo 1.26 9.70 20.23; Mo 3.39 11.40 20.26"}}, "notes_on_the_results": {"doubts": ["The top electrode is strained by up to 6.2%."]}, "run_times": ["r²SCAN+rVV10 relaxation of the film's bulk crystal in VASP (12 atoms): 974 s on 32 vCPUs (AMD EPYC).", "r²SCAN+rVV10, PBEsol, LDA, RPBE, TASK band edges of the film's bulk crystal in VASP (12 atoms): 110 s on 32 vCPUs (AMD EPYC).", "HSE06 band edges of the film's bulk crystal in VASP (12 atoms): 2,856 s on 32 vCPUs (AMD EPYC).", "r²SCAN+rVV10 Berry phases and PBEsol optical permittivity of the film's bulk crystal in VASP (12 atoms): 1,084 s on 32 vCPUs (AMD EPYC).", "r²SCAN+rVV10 relaxation of an electrode's bulk crystal in VASP, 2 runs (4 to 8 atoms): 337 to 752 s each on 16 vCPUs (AMD EPYC, Intel Xeon).", "search for an interface's structure with the learned potential PET-MAD, 4 runs (142 to 162 atoms): 795 to 1,190 s each on 32 vCPUs (AMD EPYC, Intel Xeon).", "first relaxation of a capacitor with the learned potential PET-MAD, 16 runs (178 to 304 atoms): 22 to 86 s each on 8 vCPUs (AMD EPYC, Intel Xeon).", "r²SCAN+rVV10 relaxation of a capacitor in VASP, with steps from PET-MAD, 21 runs (178 to 304 atoms): 2,099 to 19,987 s each on 32 vCPUs (AMD EPYC, Intel Xeon).", "search for the contact between two electrodes with the learned potential PET-MAD (160 atoms): 89 s on 32 vCPUs (Intel Xeon).", "r²SCAN+rVV10 single point of a capacitor in VASP, with Bader charges by critic2, 2 runs (304 atoms): 4,871 to 5,315 s each on 32 vCPUs (AMD EPYC).", "PBEsol, LDA, RPBE single points of a capacitor in VASP, 2 runs (304 atoms): 5,591 to 5,593 s each on 32 vCPUs (AMD EPYC).", "PBEsol single point of a capacitor in VASP, 2 runs (304 atoms): 4,732 to 8,652 s each on 32 vCPUs (AMD EPYC).", "r²SCAN+rVV10 single point of a capacitor with spin in VASP, 2 runs (304 atoms): 11,417 to 13,696 s each on 32 vCPUs (AMD EPYC).", "tighter r²SCAN+rVV10 single point of a capacitor with spin in VASP (304 atoms): 21,194 s on 32 vCPUs (AMD EPYC).", "TASK single point of a capacitor in VASP, 2 runs (304 atoms): 4,417 to 6,414 s each on 32 vCPUs (AMD EPYC).", "r²SCAN+rVV10 band edges and Berry phase of a crystal that repeats the film's middle in VASP, 2 runs (12 atoms): 76 to 193 s each on 32 vCPUs (AMD EPYC, Intel Xeon)."]}